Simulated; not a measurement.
{"formula": "K2MgH4", "space_group": "I4/mmm", "property": "point defect", "of": {"defect": "Al on Mg's site"}, "method": {"name": "DD-RSH-CAM supercell at one k-point, with the atoms held where r²SCAN left them after a search in PBEsol, and corrected for its size", "program": "VASP 6.6.1, with our DFT code for the band gap and the permittivities, and pydefect 0.10.1 for the correction", "known_error": "Seventeen donors' levels were 0.19 eV from measured ones on average, but the six deeper than 0.1 eV were 0.4 off and the worst 1.7."}, "notes": ["Charges from +1 to −1 were calculated, in a supercell of 63 atoms whose images lie 10.9 Å apart. There, at one mean-value k-point, away from Γ, VASP relaxed ten defect structures with PBEsol, and then, with r²SCAN, the best at each charge that the defect held. A relaxation stops, often at its first step in the second functional, once it is predicted to gain under 4 meV more in the first or 8 meV in the second, and that gain is counted. One that runs out of steps may have up to 50 meV left. The size correction (after Kumagai and Oba) uses a static permittivity of 6.4 to 7.6 by axis.", "The remaining notes are on the crystal's structure and ground state.", "The gap in r²SCAN is typically 20 to 30% too narrow, by our tests."], "caution": "Some of these results are doubtful; see the notes after them.", "values": {"stable_charges": null, "transition_levels": null}, "structure": {"cell": {"a": 4.009, "c": 13.529}, "sites": [["K", "4e", 0, 0, 0.3558], ["Mg", "2a", 0, 0, 0], ["H", "4c", 0, 0.5, 0], ["H", "4e", 0, 0, 0.1479]], "relaxed_in": "r²SCAN", "starting_structure": "a measured one, of the deuterated compound, from the Crystallography Open Database"}, "ground_state": {"method": "r²SCAN", "program": "our DFT code", "energy_above_hull_meV_per_atom": 0, "magnetic_order": "none"}, "notes_on_the_results": {"notes": ["VASP then ran DD-RSH-CAM on three of the defect's structures and on the perfect cell, with the atoms held. Those are the states that were stable in r²SCAN or might become so, and the hybrid hasn't tested any other charge. The valence-band top is the perfect cell's highest level, moved by r²SCAN's step from its k-point to the true top, and the gap of 6.1 eV is DD-RSH-CAM's by our DFT code. DD-RSH-CAM's share of exact exchange falls from 100% at short range to 34% at long range, which is the inverse of the crystal's electronic permittivity, and is half way between at 0.4 Å.", "Its levels in DD-RSH-CAM aren't settled, since at a charge of 0 and −1 a carrier has a wide orbital, which in so small a cell gains up to 0.6 eV too much by exchange with itself.", "Counting from the valence-band top, the study from r²SCAN's energies, in HSE06's gap of 4.5 eV, has (+1/0) at 4.14 eV. That puts (+1/0) 0.37 eV below HSE06's conduction-band bottom.", "These further numbers aren't settled. By DD-RSH-CAM's own states, at +1, 0 and −1, (+1/0) lies 0.99 eV below the conduction-band bottom, and (0/−1) lies 0.52 eV below the conduction-band bottom. The energy of so spread an electron depends on the cell. At its one k-point, the perfect crystal's lowest empty level lies 0.29 eV above the conduction-band bottom, and the electron gains up to 0.60 eV by exchange with itself."]}, "run_times": {"this_property": ["Our DFT code, r²SCAN DFPT permittivity and Born charges with their ground state (7 atoms, 100 k-points, further k-points of its own for the field's response): 11 s on 4 vCPUs (AMD EPYC).", "Our DFT code, RPA@r²SCAN dielectric matrix at one q-point with its ground state (7 atoms, 9 k-points, 976 empty bands, 150 eV screening cutoff): 8 s on 16 vCPUs (AMD EPYC).", "Our DFT code, DD-RSH-CAM single point (7 atoms, 75 k-points): 13 s on 16 vCPUs (Intel Xeon).", "Our DFT code, DD-RSH-CAM's screened stand-in single point with band energies (7 atoms, 75 k-points, bands at 5 k-points): 23 s on 16 vCPUs (AMD EPYC).", "Our DFT code, r²SCAN single point (7 atoms, 100 k-points): 4 s on 4 vCPUs (AMD EPYC).", "Our DFT code, HSE06 single point with band energies (7 atoms, 75 k-points, bands at 5 k-points): 17 s on 16 vCPUs (AMD EPYC).", "Our DFT code, r²SCAN single point with band energies (7 atoms, 147 k-points, bands at 4 k-points): 4 s on 4 vCPUs (AMD EPYC).", "Our DFT code, r²SCAN DFPT Γ-point phonons, permittivity and Born charges with their ground state (7 atoms, 100 k-points, further k-points of its own for the field's response): 17 s on 4 vCPUs (AMD EPYC).", "pydefect, finite-size charge corrections, 13 runs: 2 to 3 s each on 4 vCPUs (AMD EPYC), summing to 29 s.", "Its runs, timed or not, include those on the perfect crystal, and the semilocal search for the defect's structures."]}}